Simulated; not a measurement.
{"formula": "ZrP2O7", "space_group": "Pnnm", "property": "elastic stiffness", "method": {"name": "r²SCAN, from the stresses under small strains with the atoms relaxed, at 0 K", "program": "dft", "known_error": "In our tests of r²SCAN on semiconductors and insulators without moments, the bulk modulus was typically 6% from the measured one (167 crystals), and the shear modulus 4%, mostly too high (57)."}, "notes": ["The remaining notes are on the crystal's structure and ground state.", "A real form can lie above another if it is made at high pressure or temperature. DFT can also misrank two forms, as r²SCAN puts rutile above anatase, and hcp Co above bcc.", "The gap in r²SCAN is typically 20 to 30% too narrow, by our tests."], "caution": "Some of these results are doubtful; see the notes after them.", "structure": {"cell": {"a": 6.797, "b": 8.482, "c": 5.442}, "sites": [["Zr", "2a", 0, 0, 0], ["P", "4g", 0.1889, 0.3932, 0], ["O", "2c", 0, 0.5, 0], ["O", "4g", 0.1189, 0.2242, 0], ["O", "8h", 0.198, 0.933, 0.2691]], "relaxed_in": "r²SCAN", "starting_structure": "a measured one from the Crystallography Open Database"}, "values": {"bulk_modulus_GPa": null, "shear_modulus_GPa": null, "young_modulus_GPa": null, "poisson_ratio": null, "elastically_stable": null, "elastic_constants_GPa": null, "density_g_per_cm3": 2.81}, "measured": ["Measured on ZrP2O7 (cubic, Pa-3): density 3.135 g/cm³."], "ground_state": {"method": "r²SCAN", "program": "dft", "energy_above_hull_meV_per_atom": 19, "magnetic_order": "none"}, "notes_on_the_results": {"notes": ["A strain of about 1% moves atoms by up to 0.22 Å, too far for the stresses to be taken as linear in it, so there are no reliable elastic constants. The crystal is very soft along that motion, or unstable. Atoms of the site O3, counting that element's sites in the structure's order, move furthest, one of them roughly along [1−11], under the strain ε₁ = −1%, ε₄ = −1.5% (x along a and y in the plane of a and b).", "A linear fit to the stresses all the same gives, in GPa, C₁₁ = 123, C₁₂ = 49.0, C₁₃ = 85.3, C₂₂ = 222, C₂₃ = 72.9, C₃₃ = 214, C₄₄ = 19.0, C₅₅ = 13.6, C₆₆ = 65.7 (atoms relaxed under strains of about 1%, x along a and y in the plane of a and b). Hill's mean of those gives a bulk modulus of 103 GPa and a shear modulus of 35.4 GPa. These numbers may be far off, and don't count as results.", "The remaining notes are on the crystal's structure and ground state.", "Its volume ends 6% larger than in the measured structure from which it began, which is beyond the usual error.", "The crystal lies 19 meV per atom above another structure of this formula, one built by analogy with a form of HfP₂O₇, in space group P2_1/c."]}, "run_times": {"this_property": ["r²SCAN relaxation in a fixed cell for the elastic constants, 6 runs (20 atoms, 72 k-points): from 15 s (5 steps) to 28 s (6 steps) on 16 vCPUs (AMD EPYC), summing to 2.0 min."]}}